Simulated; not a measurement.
{"formula": "CaMnSnO4", "space_group": "Imma", "property": "refractive index and optical absorption", "method": {"name": "r²SCAN+U by independent particles, moved to HSE06's gap, without excitons, local fields, phonons or spin–orbit coupling", "program": "dft", "known_error": "We have no test on magnets, and in our tests on 54 other crystals with direct gaps over 1.2 eV, it missed the refractive index measured below the gap by 3% on average."}, "notes": ["In a magnet one shift for all transitions is crude, and those within an ion's own shell, which colour many such crystals, are missing.", "The onsets share the error of HSE06's gap. In our tests on eight chalcogenides of divalent manganese, HSE06 missed the measured gap by 0.3 eV on average, and was about 1 eV too narrow in the one oxide.", "The remaining notes are on the crystal's structure and ground state.", "In our tests on oxides of divalent Mn or Ni, the gap in r²SCAN with a U was mostly too narrow, by up to 1.8 eV.", "r²SCAN+U can choose the wrong magnetic order, or give one to a crystal that really has none."], "caution": "Some of these results are doubtful; see the notes after them.", "values": {"refractive_index_at_long_wavelengths": 1.87, "electronic_permittivity": 3.49, "refractive_index_at_589_nm": 1.91, "refractive_index_at_589_nm_by_polarisation": {"along a": 1.93, "along b": 1.89, "along c": 1.92}, "birefringence_at_long_wavelengths": 0.033, "birefringence_at_589_nm": 0.036, "abbe_number": null, "onset_of_direct_absorption_at_1_per_μm_eV": 4.41, "onset_above_band_gap_eV": 2.44, "onset_of_direct_absorption_at_10_per_μm_eV": 5.19, "direct_absorption_at_589_nm_per_μm": 0.028, "efficiency_of_an_ideal_solar_cell_0.5_μm_thick_by_direct_absorption_percent": 3.0}, "structure": {"cell": {"a": 6.379, "b": 6.423, "c": 9.354}, "sites": [["Ca", "4e", 0, 0.25, 0.613], ["Mn", "4a", 0, 0, 0], ["Sn", "4c", 0.25, 0.25, 0.25], ["O", "8h", 0, 0.0333, 0.2446], ["O", "8i", 0.2288, 0.25, 0.0323]], "relaxed_in": "r²SCAN+U (U = 1.7 eV on Mn)", "starting_structure": "a calculated one from the Alexandria database"}, "ground_state": {"method": "r²SCAN+U", "program": "dft", "energy_above_hull_meV_per_atom": 52, "magnetic_order": "antiferromagnetic"}, "notes_on_the_results": {"notes": ["Every transition is moved up by 0.89 eV, which makes the least direct gap 1.96 eV, as in HSE06. That is also its band gap.", "The transition across r²SCAN+U's least direct gap is forbidden or nearly so: its Kane energy 2|p|²/m is under 0.01 eV. The first transition at that point whose mean Kane energy is 1 eV or more lies 2.50 eV higher.", "Direct absorption that is under 1 per μm, but can still matter in a thick piece, begins at the least direct gap of 1.96 eV.", "Some polarisation reaches 1 per μm at 4.06 eV, and at 4.43 eV all of them do, a spread of 0.37 eV. By axis, it is first reached at 4.41 eV along a, 4.06 eV along b and 4.43 eV along c.", "Light of 589 nm lies above the direct gap, so the index there is the real part of a complex one, which we haven't tested and which can change fast with the wavelength. The mean index rises by 0.0290 from 656 to 486 nm, for an Abbe number of 31.4, which doesn't count, since the crystal absorbs at or near those wavelengths.", "Sunlight (AM1.5G) offers 15.5 mA/cm² above the band gap of 1.96 eV, of which a film 500 nm thick on a mirror, with no reflection at its front, absorbs 2.0. With only the radiative loss of a perfect absorber with that gap, a film's efficiency would be 3.0%."]}, "run_times": {"this_property": ["HSE06 single point with band energies (28 atoms, 24 k-points, bands at 4 k-points, spin-polarised): 78 s on 16 vCPUs (AMD EPYC).", "r²SCAN+U single point with independent-particle optics, 2 runs (28 atoms, 100 k-points, spin-polarised): 28 s (1 k-point for the optics, 76 empty bands) and 21 min (123 empty bands) on 16 vCPUs (AMD EPYC).", "Together these used 6.0 vCPU-hours."]}}